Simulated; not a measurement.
{"material": "amorphous Si₂N₂O", "defect": "interstitial Ag", "method": "These results are calculated by density functional theory, in the hybrid HSE06 unless a key names another functional. The film is modelled by 6 periodic cells, with no surface, which were chosen from 32 for a low energy, a wide gap and few dangling bonds. First the learned potential PET-MAD-S 1.6 quenched 1 from the melt at about 60 K/ps, with springs to keep hot anions from pairing; learned NEP potentials quenched 5 from the melt at about 4 K/ps and a chosen density, with springs against gas molecules, and the learned PET-MAD-S 1.6 annealed those. r²SCAN then aged each by keeping whichever of over 100 local disturbances lowered it, and r²SCAN+rVV10 relaxed it to zero stress. Plain r²SCAN then relaxed its atoms once more. Each site is a random hollow of a cell. The film only relaxes about the defect, and isn't melted or annealed with it, so an impurity that was there during growth may be bonded otherwise. The search can move the defect by a bond or more, and to another place at each charge. Our plane-wave PAW DFT code relaxed each charge at fixed volume and spin, first in r²SCAN (500 eV) from distorted starts and from the neighbouring charges' structures, and then in HSE06 (450 eV) from the best of those, at the k-point (¼, ¼, ¼), with Γ too for the band edges. Spin–orbit coupling and zero-point motion are left out. Charged cells have Kumagai and Oba's correction, and vertical levels that of Gake et al., both in our own code, with the film's dielectric constants from perturbation theory in r²SCAN, at Γ in one to three of its cells.", "known_error": "In our tests, mostly on vacancies, H and main-group guests in oxides and nitrides, a site's thermodynamic level in HSE06 moved by 0.05 eV in VASP at the same structures (root mean square), by 0.2 in a cell four times as large, and by 0.2 with 60% more starts, which moved a mean of six sites by 0.1. Most hardly moved, and a few by 1 eV or more. Those starts moved HSE06's vertical levels by 0.4 eV, and formation energies in both HSE06 and r²SCAN by 0.2, apart from two sites in Si₃N₄. Where we compared them, HSE06's gaps of such cells lay from about 1.5 eV under measured ones (SiO₂ and AlN) to about 1 over (Nb₂O₅), so whether a level near an edge is in a real film's gap isn't settled.", "check_against_measurements": "We found no measured level of an identified defect in an amorphous nitride. In HSE06, eleven vertical levels in amorphous oxides were 0.9 eV from measured absorption, photoemission and detrapping energies (root mean square), which misses our bar of 0.6, though an absorption also has the attraction that these leave out. The error in a change was 1.2 eV, against 2.1 for predicting none. HSE06's thermodynamic levels in two silicate glasses failed against redox potentials in melts: under 80% of pairs were in order, and changes were worse than predicting none. A melt compensates each charge and these cells don't, and the errors follow the defect's charge, by about 1 eV for each unit.", "definitions": "A level is the Fermi level at which two relaxed charges are equal in energy, whatever barrier lies between them. A vertical level keeps the atoms of its first charge, and has no attraction between electron and hole. Each method's edges are its own highest filled and lowest empty levels of the same cell with nothing added. They can be tail states, and they and the film's own traps can lie on the miscoordinated atoms that a fast quench leaves. U is the level at which a charge gains an electron less that at which it loses one. It is given only at sites where every carrier is on or beside the defect, and the spin on the Ag changes in both steps with no bond between anions made or broken, so its mean needn't be the difference of the mean levels. A carrier counts as spread if under about half of it lies in a sphere of 15 atoms' volume. So small a cell can't hold a shallow, hydrogen-like state. A state with no unpaired electron is spin-restricted. Each method has its own state of each charge, which is the lowest that it found, except that one with a spread carrier has to be 0.7 eV lower to count, and one with a carrier trapped elsewhere 0.5 eV. Charges that weren't tried can be lower, as the film itself can trap further carriers. A bond is any contact within 0.45 Å of the covalent radii's sum that no third atom bridges at over 80°. Formation energies have the Fermi level at the method's own valence edge, and exchange atoms with fcc Ag. They leave out what the glass itself gained, where undoing the defect shows a gain. If the Ag held all the change, its formal valence would be the charge. An atom's spin or share is that in its Voronoi cell.", "charges_tried": ["+2", "+1", "0", "−1"], "charges_left_out_as_too_large_for_the_cell": ["+3"], "site": "3 of 6", "place_angstrom": [4.62, 4.05, 10.62], "the_host_cells_atoms_by_number_of_bonds_in_r2scan": {"N": {"2": 1, "3": 42, "4": 1}, "O": {"2": 22}, "Si": {"4": 44}}, "structure_before_relaxing_made_from_the_r2scan_host": {"lattice_angstrom": [[10.882, 0.043, 0.028], [0.043, 10.531, -0.112], [0.028, -0.112, 10.928]], "positions_angstrom": {"N1": [3.54, 1.75, 7.59], "N2": [4.37, 1.35, 4.31], "N3": [6.91, 5.54, 5.62], "N4": [8.77, 7.48, 9.7], "N5": [7.25, 0.51, 3.97], "N6": [9.35, 7.92, 1.51], "N7": [2.83, 6.59, 3.69], "N8": [6.58, 8.0, 3.61], "N9": [4.87, 3.47, 5.88], "N10": [1.33, 0.74, 10.61], "N11": [2.66, 8.43, 6.0], "N12": [3.5, 10.51, 1.54], "N13": [9.22, 5.3, 0.28], "N14": [0.47, 10.29, 5.78], "N15": [8.69, 10.05, 10.65], "N16": [6.85, 6.48, 1.31], "N17": [10.92, 7.11, 3.71], "N18": [3.89, 5.09, 1.37], "N19": [2.04, 6.16, 10.32], "N20": [1.95, 9.88, 8.11], "N21": [6.34, 1.31, 6.62], "N22": [5.47, 5.63, 9.98], "N23": [1.88, 7.98, 1.6], "N24": [10.77, 5.55, 8.6], "N25": [2.93, 4.0, 3.85], "N26": [4.69, 7.68, 1.34], "N27": [8.09, 1.67, 8.77], "N28": [4.8, 7.43, 5.56], "N29": [6.72, 2.89, 4.08], "N30": [7.58, 9.65, 8.17], "N31": [2.05, 2.85, 5.73], "N32": [10.25, -0.04, 8.55], "N33": [5.35, 5.42, 3.75], "N34": [8.02, 5.11, 8.52], "N35": [9.54, 5.86, 6.01], "N36": [0.86, 2.49, 1.92], "N37": [0.3, 8.65, 10.29], "N38": [3.69, 9.12, 3.49], "N39": [1.55, 3.73, 10.6], "N40": [7.3, 3.44, 10.73], "N41": [10.88, 4.27, 4.09], "N42": [4.73, 9.72, 7.41], "N43": [5.84, 3.13, 8.7], "N44": [8.96, 3.05, 2.29], "O45": [6.29, 0.71, 10.39], "O46": [0.34, 7.77, 7.07], "O47": [1.95, 0.72, 3.89], "O48": [6.03, 8.27, 9.91], "O49": [2.86, 8.91, 10.51], "O50": [10.34, 1.63, 4.09], "O51": [3.95, 7.26, 8.25], "O52": [1.28, 5.48, 6.0], "O53": [9.19, 1.22, 6.46], "O54": [0.64, 2.01, 7.7], "O55": [7.22, 1.41, 1.57], "O56": [8.78, 5.78, 3.1], "O57": [8.95, 8.87, 4.18], "O58": [8.04, 3.49, 6.53], "O59": [10.03, 2.57, 10.71], "O60": [1.28, 5.42, 1.89], "O61": [6.84, 9.31, 5.75], "O62": [6.55, 7.17, 7.9], "O63": [6.74, 9.43, 1.44], "O64": [3.84, 0.51, 9.84], "O65": [0.08, 9.72, 2.98], "O66": [2.2, 4.15, 8.12], "Si67": [9.97, 5.73, 4.25], "Si68": [1.35, 4.88, 9.32], "Si69": [1.69, 7.78, 10.83], "Si70": [1.44, 6.79, 2.74], "Si71": [4.1, 8.18, 6.9], "Si72": [7.39, 8.16, 8.93], "Si73": [6.05, 1.45, 4.75], "Si74": [6.26, 7.97, 1.94], "Si75": [8.14, 5.13, 6.73], "Si76": [8.88, 3.58, 0.58], "Si77": [2.27, 5.05, 0.65], "Si78": [10.57, 2.9, 3.01], "Si79": [2.83, 0.15, 0.1], "Si80": [5.19, 6.1, 0.76], "Si81": [2.08, 2.7, 7.38], "Si82": [3.43, 8.73, 1.81], "Si83": [6.05, 4.27, 4.82], "Si84": [6.04, 6.73, 4.68], "Si85": [7.97, 2.02, 7.12], "Si86": [0.76, 10.09, 9.39], "Si87": [3.78, 5.25, 3.12], "Si88": [1.28, 9.05, 6.69], "Si89": [0.08, 6.16, 6.92], "Si90": [3.43, 7.88, 4.6], "Si91": [3.47, 0.17, 8.29], "Si92": [5.33, 7.04, 9.05], "Si93": [7.73, 2.02, 2.98], "Si94": [10.62, 0.82, 7.11], "Si95": [6.78, 2.12, 9.77], "Si96": [1.5, 4.24, 4.89], "Si97": [6.36, 10.09, 7.05], "Si98": [6.67, 4.49, 9.46], "Si99": [7.17, 0.12, 0.64], "Si100": [3.39, 0.25, 3.37], "Si101": [0.43, 0.3, 4.22], "Si102": [3.54, 2.79, 4.89], "Si103": [10.03, 8.44, 3.06], "Si104": [8.55, 6.32, 1.54], "Si105": [0.7, 2.42, 0.31], "Si106": [5.05, 2.54, 7.3], "Si107": [9.27, 5.8, 9.52], "Si108": [8.68, 0.1, 9.11], "Si109": [9.56, 8.53, 10.86], "Si110": [7.42, 9.37, 4.25], "Ag111": [4.62, 4.05, 10.62]}}, "gap_in_hse06_ev": 4.23, "gap_in_r2scan_ev": 3.28, "levels": [{"charges": "+2/+1", "above_valence_edge_in_hse06_ev": -0.6, "below_conduction_edge_in_hse06_ev": 4.84, "above_valence_edge_in_r2scan_ev": -1.15, "notes_on_hse06": ["Here it lies below the valence edge, so charge +2 is at best metastable.", "Here the spin changes on the atoms beside the Ag, and hardly on the Ag itself."]}, {"charges": "+1/0", "above_valence_edge_in_hse06_ev": 2.66, "below_conduction_edge_in_hse06_ev": 1.58, "above_valence_edge_in_r2scan_ev": 1.83}, {"charges": "0/−1", "above_valence_edge_in_hse06_ev": 1.67, "below_conduction_edge_in_hse06_ev": 2.57, "above_valence_edge_in_r2scan_ev": 1.03}, {"charges": "+1/−1", "above_valence_edge_in_hse06_ev": 2.16, "below_conduction_edge_in_hse06_ev": 2.07, "above_valence_edge_in_r2scan_ev": 1.43}], "vertical_levels": [{"from_charge": "+2", "to_charge": "+1", "above_valence_edge_in_hse06_ev": 0.41, "below_conduction_edge_in_hse06_ev": 3.83}, {"from_charge": "+1", "to_charge": "+2", "above_valence_edge_in_hse06_ev": -1.54, "below_conduction_edge_in_hse06_ev": 5.78, "notes_on_hse06": ["Here it lies within the valence band."]}, {"from_charge": "+1", "to_charge": "0", "above_valence_edge_in_hse06_ev": 3.55, "below_conduction_edge_in_hse06_ev": 0.68}, {"from_charge": "0", "to_charge": "+1", "above_valence_edge_in_hse06_ev": 0.3, "below_conduction_edge_in_hse06_ev": 3.93}, {"from_charge": "0", "to_charge": "−1", "above_valence_edge_in_hse06_ev": 3.17, "below_conduction_edge_in_hse06_ev": 1.07}, {"from_charge": "−1", "to_charge": "0", "above_valence_edge_in_hse06_ev": 0.58, "below_conduction_edge_in_hse06_ev": 3.65}], "u_by_charge_in_hse06_ev": {"0": -0.99}, "states_in_hse06": [{"charge": "+2", "unpaired_electrons": 1, "carriers": "on or beside the defect", "formation_energy_in_r2scan_ev": 1.71, "correction_included_in_hse06_ev": 1.68, "bonds_of_the_added_Ag": "N at 2.37, N at 2.46, N at 2.55 Å", "atoms_with_most_spin": [{"atom": "N36", "spin": 0.84, "from_the_added_atom_angstrom": 2.4, "bonds": "Si at 1.74, Si at 1.75, Ag at 2.37 Å"}], "unpaired_electrons_tried_in_either_method": [1], "starts": {"HSE06": 1, "r²SCAN": 19}, "largest_force_ev_per_angstrom": 0.018, "relaxed_positions_of_atoms_that_moved_over_0.15_angstrom": {"Si105": [0.67, 2.42, 0.15], "Ag111": [3.28, 2.52, 12.72]}}, {"charge": "+1", "unpaired_electrons": 0, "carriers": "on or beside the defect", "lowest_of_the_charges_tried_at_fermi_levels": "below 2.16 eV", "formation_energy_in_r2scan_ev": 0.56, "correction_included_in_hse06_ev": 0.57, "bonds_of_the_added_Ag": "N at 2.21, N at 2.42, Si at 2.88, Si at 2.88 Å", "other_minima": [{"uncorrected_energy_over_this_in_hse06_ev": 0.32, "unpaired_electrons": 0}], "unpaired_electrons_tried_in_either_method": [0, 2], "starts": {"HSE06": 2, "r²SCAN": 16}, "largest_force_ev_per_angstrom": 0.021, "relaxed_positions_of_atoms_that_moved_over_0.15_angstrom": {"Ag111": [3.08, 2.52, 12.8]}}, {"charge": "0", "unpaired_electrons": 1, "carriers": "on or beside the defect", "formation_energy_in_r2scan_ev": 2.39, "bonds_of_the_added_Ag": "N at 2.25, N at 2.36, Si at 2.44, N at 2.57, Si at 2.78 Å", "atoms_with_most_spin": [{"atom": "Si79", "spin": 0.32, "from_the_added_atom_angstrom": 2.4, "bonds": "O at 1.62, N at 1.71, N at 1.76, Ag at 2.44 Å"}, {"atom": "Ag111", "spin": 0.29}], "other_minima": [{"uncorrected_energy_over_this_in_hse06_ev": 0.07, "unpaired_electrons": 1}], "unpaired_electrons_tried_in_either_method": [1], "starts": {"HSE06": 2, "r²SCAN": 20}, "largest_force_ev_per_angstrom": 0.029, "relaxed_positions_of_atoms_that_moved_over_0.15_angstrom": {"O49": [3.02, 8.71, 10.68], "Si79": [2.93, 0.87, 0.25], "Si82": [3.37, 8.77, 1.52], "Ag111": [3.02, 2.62, 12.75]}}, {"charge": "−1", "unpaired_electrons": 0, "carriers": "on or beside the defect", "lowest_of_the_charges_tried_at_fermi_levels": "above 2.16 eV", "formation_energy_in_r2scan_ev": 3.42, "correction_included_in_hse06_ev": -0.05, "bonds_of_the_added_Ag": "N at 2.19, Si at 2.33 Å", "unpaired_electrons_tried_in_either_method": [0], "starts": {"HSE06": 1, "r²SCAN": 25}, "largest_force_ev_per_angstrom": 0.016, "relaxed_positions_of_atoms_that_moved_over_0.15_angstrom": {"N10": [1.42, 0.91, 10.53], "N39": [1.38, 3.79, 10.61], "O49": [3.07, 8.6, 10.66], "O64": [3.9, 0.25, 9.83], "Si79": [3.1, 1.01, 0.21], "Si82": [3.36, 8.8, 1.49], "Ag111": [4.05, 2.95, 11.73]}}]}